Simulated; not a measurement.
{"formula": "Sr6RhSb2", "space_group": "P-62m", "property": "plasma frequency and Fermi velocity", "method": {"name": "r²SCAN+rVV10", "program": "The DFT code and BoltzTraP2 26.3.1", "known_error": "In our tests on 28 metals, its plasma frequencies missed the measured ones by 13% in the median and were mostly too high, most of all in the magnets Fe and FeSn, at 1.7 and 2.6 times the measured."}, "notes": ["BoltzTraP2 interpolated the bands from 480 irreducible k-points. The sums over the Fermi surface are at 300 K, without spin–orbit coupling. The plasma frequency is Drude's, unscreened. All electrons are taken to have one mean free path λ, which isn't calculated. Correlations that make electrons heavier are left out.", "These are the figures of the magnetic order that is given, and can change much with that order.", "The remaining notes are on the crystal's structure and ground state.", "r²SCAN+rVV10 can give a metal moments that are too large, or that the real one lacks, and can choose the wrong order."], "caution": "The crystal's structure or ground state is in some doubt; see the notes after the results.", "values": {"plasma_frequency_eV": 0.91, "rms_fermi_velocity_1e5_m_per_s": 1.3, "resistivity_times_mean_free_path_1e-16_ohm_m2": 99.7, "lowest_plasma_frequency_eV": 0.53, "highest_plasma_frequency_eV": 1.39, "resistivity_times_mean_free_path_along_best_axis_1e-16_ohm_m2": 51.1, "resistivity_times_mean_free_path_along_worst_axis_1e-16_ohm_m2": 190}, "structure": {"cell": {"a": 8.703, "c": 4.754}, "sites": [["Sr", "3f", 0.4078, 0, 0], ["Sr", "3g", 0.7571, 0, 0.5], ["Rh", "1a", 0, 0, 0], ["Sb", "2d", "1/3", "2/3", 0.5]], "relaxed_in": "r²SCAN+rVV10", "starting_structure": "a calculated one from the Alexandria database"}, "ground_state": {"method": "r²SCAN+rVV10", "program": "dft", "energy_above_hull_meV_per_atom": 57, "magnetic_order": "antiferromagnetic"}, "notes_on_the_results": {"notes": ["The plasma frequency is 0.53 eV in the ab plane and 1.39 along c, with a root mean square of 0.91. On their own k-mesh, these sums have 0.65 states per eV and atom at the Fermi level.", "The resistivity times λ is 190 × 10⁻¹⁶ Ω m² in the ab plane and 51.1 along c, with a harmonic mean of 99.7.", "The remaining notes are on the crystal's structure and ground state.", "The ground state leaves out spin–orbit coupling, which is strong on Rh, and can change or remove the moments, and with them the order and any gap."]}, "run_times": {"this_property": ["r²SCAN+rVV10 single point with band energies, 9 runs (18 atoms, 6×6×6 k-mesh, spin-polarised): from 46 s (bands at 18 k-points) to 3.7 min (bands at 320 k-points) on 16 vCPUs (AMD EPYC), summing to 22 min.", "BoltzTraP2, band interpolation and Boltzmann transport, 5 runs (18 atoms, 12 bands): from 3 s (18 irreducible k-points) to 7 s (480 irreducible k-points) on 4 vCPUs (AMD EPYC), summing to 20 s.", "Together these used 5.8 vCPU-hours."]}}